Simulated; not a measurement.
{"series": "Bi on Sb's site in different crystals", "what_changes": "the host, in order of its band gap", "about": "These values are gathered from the members' own records, and the series may have further members that aren't given here. A pair of members is compared in the methods that have both. The methods disagree on it if two put it in opposite orders, each by more than any stated margin, and it's otherwise too close to tell if one is within that margin. Signs are counted likewise. A percentage is null where the mean size is within the margin. Agreement between methods doesn't show that they're right.", "quantities": [{"quantity": "the donor level, at which it stops being positive, in eV below the conduction-band bottom", "methods_and_checks": ["Each member is one guest atom in a supercell at one k-point, corrected for the cell's size, and usually by a larger cell in r²SCAN, which in narrow gaps has four. With VASP its structures were searched for in PBEsol and relaxed in r²SCAN, with rVV10 where that is named. The hybrids HSE06 and DD-RSH-CAM, in our DFT code, start mainly from those and from each other's, and r²SCAN's levels are set against HSE06's band edges, so the three aren't independent. Spin–orbit coupling is left out. Where an element has several sites, members may be on different ones. A value that isn't settled is left out, and the members' own records have further doubts. On 104 measured levels r²SCAN was 14% of the gap off on average, which passed our mark. It missed on 3d metals on a site and in Ge. On 105 measured levels HSE06 was 13% of the gap off on average, which passed our mark. It missed on 3d metals on a site, on interstitials and in Ge. On 98 measured levels DD-RSH-CAM was 16% of the gap off on average, which passed our mark. It missed on 3d metals on a site, on interstitials, in Ge, on single acceptors, on interstitial hydrogen and on 3d metals. The tests of the method as it's run here weren't blind: the calculation, and our rules for which values count, were refined after results on those cases had been seen, though nothing was fitted to them. In earlier blind tests against measurement, all three passed our mark on hydrogen and missed it on single donors, and r²SCAN passed it on 3d metals and missed it on single acceptors. A level in the gap is never negative, so the tally of signs says nothing here."], "members": [{"member": "InSb (F-43m)", "note": "None was found in each method."}, {"member": "Sb2Te3 (R-3m)", "note": "None was found in each method."}, {"member": "GaSb (F-43m)", "note": "None was found in each method."}, {"member": "GaAlSb2 (P-4m2)", "note": "None was found in each method."}, {"member": "Al2SbAs (P-4m2)", "note": "None was found in r²SCAN+rVV10 and HSE06. None is counted, though there may be one, in DD-RSH-CAM."}, {"member": "Sb2Se3 (Pnma)", "note": "It is (+2/0) in each method.", "r²SCAN+rVV10": 1.3, "HSE06": 1.28, "DD-RSH-CAM": 1.24}, {"member": "Al4Sb3As (P-43m)", "note": "None was found in each method."}, {"member": "Al8SbAs7 (F-43m)", "note": "None was found in r²SCAN and HSE06. None is counted, though there may be one, in DD-RSH-CAM."}, {"member": "AlSb (F-43m)", "note": "None was found in each method."}, {"member": "Sb2S3 (Pnma)", "note": "It is (+2/0) in r²SCAN+rVV10. It isn't settled in HSE06 and DD-RSH-CAM.", "r²SCAN+rVV10": 1.55}]}, {"quantity": "formation energy from the elements at 0 K, with the Fermi level in mid-gap, in eV", "methods_and_checks": ["The guest comes from its element at 0 K, and any atom that it replaces returns to its own, so no compound limits their chemical potentials. The Fermi level is in the middle of HSE06's gap, and each method has its own lowest charge there. The elements have r²SCAN's structures and magnetic orders in each method, but for weak moments and moves worth under 0.05 eV, and any change that r²SCAN found in a larger supercell is added in each. Unless it's noted otherwise, the r²SCAN and rev-vdW-DF2 values are VASP's, shifted by our DFT code's difference from it on single points in r²SCAN. The HSE06 value comes from the same code and supercells as its levels, with no dispersion forces. The rev-vdW-DF2 value comes from single points in VASP on r²SCAN's structures and spins, at each charge within 0.5 eV of the lowest in r²SCAN. HSE06's and rev-vdW-DF2's formation energies haven't been checked against measurements."], "members": [{"member": "InSb (F-43m)", "r²SCAN+rVV10": 0.36, "HSE06": 0.37, "rev-vdW-DF2": 0.31}, {"member": "Sb2Te3 (R-3m)", "r²SCAN+rVV10": -0.32, "HSE06": -0.31, "rev-vdW-DF2": -0.24}, {"member": "GaSb (F-43m)", "r²SCAN+rVV10": 0.47, "HSE06": 0.49, "rev-vdW-DF2": 0.44}, {"member": "GaAlSb2 (P-4m2)", "r²SCAN+rVV10": 0.52, "HSE06": 0.52, "rev-vdW-DF2": 0.48}, {"member": "Al2SbAs (P-4m2)", "r²SCAN+rVV10": 0.65, "HSE06": 0.65, "rev-vdW-DF2": 0.61}, {"member": "Sb2Se3 (Pnma)", "r²SCAN+rVV10": -0.34, "HSE06": -0.27, "rev-vdW-DF2": -0.27}, {"member": "Al4Sb3As (P-43m)", "r²SCAN+rVV10": 0.6, "HSE06": 0.59, "rev-vdW-DF2": 0.56}, {"member": "Al8SbAs7 (F-43m)", "r²SCAN": 0.77, "HSE06": 0.74, "rev-vdW-DF2": 0.71}, {"member": "AlSb (F-43m)", "r²SCAN+rVV10": 0.55, "HSE06": 0.54, "rev-vdW-DF2": 0.51}, {"member": "Sb2S3 (Pnma)", "r²SCAN+rVV10": -0.34, "HSE06": -0.25, "rev-vdW-DF2": -0.27}], "agreement": {"margin": 0.1, "all methods": {"on_each_member's_sign": {"agree": 10, "disagree": 0}, "on_each_pair's_order": {"agree": 33, "disagree": 0, "too_close_to_tell": 12}}, "rev-vdW-DF2 against HSE06": {"on_each_member's_sign": {"agree": 10, "disagree": 0}, "on_each_pair's_order": {"agree": 33, "disagree": 0, "too_close_to_tell": 12}, "mean_difference": -0.023, "mean_absolute_difference_as_percent_of_the_mean_size": 7.8, "mean_absolute_difference_in_changes_between_members_as_percent_of_their_mean_size": 8.0}, "r²SCAN+rVV10 against HSE06": {"on_each_member's_sign": {"agree": 9, "disagree": 0}, "on_each_pair's_order": {"agree": 25, "disagree": 0, "too_close_to_tell": 11}, "mean_difference": -0.02, "mean_absolute_difference_as_percent_of_the_mean_size": 5.5, "mean_absolute_difference_in_changes_between_members_as_percent_of_their_mean_size": 8.5}}}]}